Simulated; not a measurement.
{"formula": "SrLaCuGaO5", "space_group": "Cm", "property": "magnetic ordering temperature, exchange couplings and magnons", "method": {"name": "r²SCAN linear response, with a classical Monte Carlo", "program": "The DFT code and UppASD 6.0.2", "known_error": "On insulators it came within a fifth of the measured ordering temperature for 10 of 16 in our first test, but within a quarter for only 3 of 11 in a second, where it gave 0.5 to 5 times the measured one."}, "notes": ["These values belong to the calculated collinear order, which may well not be the real one, and another order would have others.", "The spins are turned slightly, with all the electrons free to relax, and the energy is mapped on E = −Σ J e·e over pairs of unit vectors, so a positive J favours parallel spins.", "The magnons are from linear spin-wave theory without anisotropy.", "The response is on a k-mesh of 144 points, with 192 empty bands and a smearing of 0.05 eV.", "The response leaves out the U with which the crystal was relaxed.", "The Curie–Weiss temperature is much rougher than an ordering temperature, and can have the wrong sign where couplings compete.", "A coupling's neighbours are the number of such pairs that an atom of its first site has, on average.", "With the same couplings, quantum spins S would have mean-field and Curie–Weiss temperatures (S + 1)/S times as large as these classical ones.", "On Cu, r²SCAN's magnons are probably too high, as Sr₂CuO₂Cl₂'s are by over half.", "The remaining notes are on the crystal's structure and ground state.", "In our tests on ten oxides and oxychlorides of divalent Cu, the gap in r²SCAN with a U missed measured ones by 0.4 eV on average, and was from 1.0 too narrow to 0.4 too wide.", "r²SCAN+U can choose the wrong magnetic order, or give one to a crystal that really has none."], "caution": "Some of these results are doubtful; see the notes after them.", "values": {"neel_temperature_K": 242, "mean_field_temperature_K": 449, "curie_weiss_temperature_K": -251, "model_keeps_the_order": true, "magnon_bandwidth_meV": 494, "fastest_magnon_speed_km_per_s": 170, "slowest_magnon_speed_km_per_s": 16, "mean_spins_with_what_they_induce_μB": {"Cu": 0.63}, "chief_couplings": [{"pair": "Cu–Cu", "distance_Å": 3.86, "neighbours": 4, "spins": "opposed", "J_meV": -20.2}, {"pair": "Cu–Cu", "distance_Å": 5.35, "neighbours": 2, "spins": "parallel", "J_meV": 7.1}, {"pair": "Cu–Cu", "distance_Å": 5.56, "neighbours": 2, "spins": "parallel", "J_meV": 9.3}, {"pair": "Cu–Cu", "distance_Å": 7.7, "neighbours": 2, "spins": "parallel", "J_meV": -2.4}, {"pair": "Cu–Cu", "distance_Å": 7.72, "neighbours": 2, "spins": "parallel", "J_meV": -2.4}, {"pair": "Cu–Cu", "distance_Å": 8.49, "neighbours": 4, "spins": "opposed", "J_meV": -1.5}, {"pair": "Cu–Cu", "distance_Å": 9.09, "neighbours": 8, "spins": "parallel", "J_meV": 0.01}, {"pair": "Cu–Cu", "distance_Å": 11.12, "neighbours": 2, "spins": "parallel", "J_meV": 1.3}]}, "structure": {"cell": {"a": 7.701, "b": 16.458, "c": 5.346, "beta": 133.8}, "sites": [["Sr", "4b", 0, 0.14, 0], ["La", "4b", 0.0351, 0.3531, 0.0371], ["Cu", "4b", 0.0188, 0.2498, 0.5179], ["Ga", "2a", 0.0753, 0, 0.6149], ["Ga", "2a", 0.4418, 0, 0.4736], ["O", "2a", 0.1347, 0, 0.0204], ["O", "2a", 0.3875, 0, 0.7757], ["O", "4b", 0.0619, 0.3998, 0.5237], ["O", "4b", 0.2661, 0.2449, 0.0166], ["O", "4b", 0.2705, 0.2433, 0.5211], ["O", "4b", 0.4429, 0.4015, 0.4142]], "relaxed_in": "r²SCAN+U (U = 3 eV on Cu)", "starting_structure": "a calculated one from the Alexandria database"}, "ground_state": {"method": "r²SCAN+U", "program": "dft", "energy_above_hull_meV_per_atom": 9, "magnetic_order": "antiferromagnetic"}, "notes_on_the_results": {"notes": ["In this calculation it is an insulator.", "All of one atom's couplings add up to: Cu +116 meV. In such a sum each counts as positive where it favours this order. The model fades them out between 7 and 14 Å, and each sum is of the faded ones, though the chief couplings are given whole. In the model, parallel spins lie 91 meV per spin above this order, with the structure held.", "In the model this order is stable against every small turn, so no spiral, canting or other order lies lower.", "In one direction its order has next to no stiffness, since its layers or chains are hardly coupled or since couplings cancel, and a lone layer or chain of such spins never quite orders. So the Monte Carlo's figure is only an estimate: the temperature at which the order spreads across the finite sample that was simulated, or across one of its layers. Whether and where the real crystal orders would depend on its anisotropy and on quantum fluctuations, which are left out.", "The remaining notes are on the crystal's structure and ground state.", "Another structure of this formula, one from the Materials Project in space group Cc, lies 6 meV per atom below the crystal."]}, "run_times": {"this_property": ["r²SCAN single point (18 atoms, 75 k-points, spin-polarised, light settings): 34 s on 16 vCPUs (AMD EPYC).", "r²SCAN single point with exchange couplings (18 atoms, 144 k-points, spin-polarised): 12 min on 16 vCPUs (AMD EPYC).", "UppASD, classical Heisenberg Monte Carlo temperature scan with the model's ground state and spin waves (2 spins and 90 couplings per cell, supercells of some thousands of spins): 47 s on 16 vCPUs (AMD EPYC).", "Together these used 3.6 vCPU-hours."]}}